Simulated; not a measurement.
{"formula": "GeO2", "crystal": "rutile GeO2", "space_group": "P4_2/mnm", "property": "how much a point defect lowers the lattice thermal conductivity", "of": {"defect": "Li between the atoms", "charge": 1, "unpaired_electrons": 0, "masses_amu": {"Li": 6.9}, "1e20_per_cm3_as_percent_of_the_atoms": 0.094}, "method": {"programs": "VASP 6.6.1, with our own scripts for the relaxations and force constants", "steps": ["The defect's spin and starting structure were taken from a separate search of ours in VASP, among several structures. By that search's energies in r²SCAN, set against HSE06's band edges, this is its stable charge for Fermi levels from 0 to 3.73 eV above the valence-band top, in a gap of 3.76 eV.", "The aim was to relax it in r²SCAN in supercells of 72 and 192 sites, and in HSE06 and PBEsol in 72, in a uniform background charge, and to take its force constants from moving the nearby atoms by ±0.02 Å, for its scattering of phonons. The runs have a cutoff of 420 eV and one k-point, away from Γ."], "sites_in_the_supercells": {"small": 72, "large": 192}}, "no_result": "Set in the endless crystal, the defect's force constants in r²SCAN leave one distortion unstable, though the supercell showed no clear instability. So it lies too near an instability for harmonic scattering rates. Its force constants in HSE06, in the small supercell, leave one distortion unstable, but relaxing along that gained under 1 meV. So either its well is too flat for these force constants to resolve, or the single k-point has softened it, and no harmonic scattering rates can be given. Set in the endless crystal, the defect's force constants in PBEsol leave one distortion unstable, though the supercell showed no clear instability. So it lies too near an instability for harmonic scattering rates.", "structure": {"host": {"cell_in_Å": {"r²SCAN": {"a": 4.421, "c": 2.888}, "HSE06": {"a": 4.417, "c": 2.879}, "PBEsol": {"a": 4.449, "c": 2.909}}, "sites_in_r²SCAN": [["Ge", "2a", 0.0, 0.0, 0.0], ["O", "4f", 0.3057, 0.3057, 0.0]], "starting_structure": "a measured one from the Crystallography Open Database"}, "the_guest's_place_in_r²SCAN_as_fractions_of_the_cell": [0.5, 0.0, 0.999], "nearby_atoms_in_r²SCAN_in_Å_from_the_guest_with_x_along_a_and_y_in_the_plane_of_a_and_b": [["Li", 0.0, 0.0, 0.0], ["O", 0.95, -1.46, 0.0], ["O", -0.96, 1.46, 0.0], ["O", -1.3, -0.8, -1.38], ["O", 1.3, 0.8, -1.38], ["O", -1.3, -0.8, 1.39], ["O", 1.3, 0.8, 1.39], ["Ge", -2.37, 0.01, 0.0], ["Ge", 2.37, -0.01, 0.0], ["Ge", 0.02, -2.28, -1.45], ["Ge", -0.02, 2.28, -1.45], ["Ge", 0.02, -2.27, 1.46], ["Ge", -0.02, 2.27, 1.46], ["O", -0.86, -3.08, 0.0], ["O", 0.86, 3.08, 0.0]]}, "notes": ["VASP prints its BRMIX warning once in a charged cell's first, rough run, since that starts from neutral atoms' density. That one is harmless."], "run_times": ["r²SCAN relaxation in VASP (73 atoms): 318 s on 16 vCPUs (AMD EPYC).", "r²SCAN force constants in VASP (73 atoms): 1,050 s on 16 vCPUs (AMD EPYC).", "the change in the force constants, and the supercell's stability, 7 runs: 1 to 3 s each on 4 vCPUs (AMD EPYC, Intel Xeon).", "r²SCAN relaxation in VASP (193 atoms): 717 s on 32 vCPUs (AMD EPYC).", "r²SCAN force constants in VASP, 4 runs (193 atoms): 929 to 1,863 s each on 32 vCPUs (AMD EPYC, Intel Xeon).", "the T-matrix, and the Boltzmann equation in phono3py, with no result, 2 runs: 19 to 22 s each on 16 vCPUs (AMD EPYC, Intel Xeon).", "HSE06 relaxation in VASP, 7 runs (73 atoms): 208 to 1,633 s each on 16 vCPUs (AMD EPYC, Intel Xeon).", "HSE06 force constants in VASP, 8 runs (73 atoms): 1,106 to 2,886 s each on 16 vCPUs (AMD EPYC, Intel Xeon).", "PBEsol relaxation in VASP (73 atoms): 71 s on 16 vCPUs (AMD EPYC).", "PBEsol force constants in VASP (73 atoms): 421 s on 16 vCPUs (AMD EPYC)."]}